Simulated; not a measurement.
{"formula": "BaCd2Ti2O7", "space_group": "Imm2", "property": "Bader charges", "method": {"name": "r²SCAN, with Bader's analysis of the density", "program": "our DFT code", "known_error": "In our tests on over 100 crystals, our DFT code's and VASP's mean charges of an element differed by 0.01 e in the median, and by about 0.3 e at most, in perchlorates, where our DFT code's match a calculation with all the electrons."}, "notes": ["Sites are numbered by element in the order of the structure's list, and are given only where an element's atoms differ by 0.05 e or more.", "A Bader charge is not an oxidation state: in a salt it's usually smaller, and in an alloy it also counts how the atoms share the space.", "Our own script averages the atoms' charges, and gives any maximum of the density on a bond between two like atoms of a non-metal or metalloid to those atoms.", "The remaining notes are on the crystal's structure and ground state.", "The gap in r²SCAN is typically 20 to 30% too narrow, by our tests."], "structure": {"cell": {"a": 3.827, "b": 16.89, "c": 5.297}, "sites": [["Ba", "2a", 0, 0, 0], ["Cd", "4d", 0, 0.2743, 0.4619], ["Ti", "4d", 0, 0.3935, 0.9762], ["O", "2b", 0, 0.5, 0.8551], ["O", "4d", 0, 0.1117, 0.3968], ["O", "4d", 0, 0.2795, 0.8826], ["O", "4d", 0, 0.3975, 0.3132]], "relaxed_in": "r²SCAN", "starting_structure": "a calculated one from the Alexandria database"}, "values": {"mean_charges_e": {"Ba": 1.62, "Cd": 1.28, "Ti": 2.28, "O": -1.25}, "charges_of_unlike_sites_e": {"O1": -1.27, "O2": -1.27, "O3": -1.24, "O4": -1.22}, "mean_basin_volumes_Å3": {"Ba": 23.1, "Cd": 15.9, "Ti": 7.7, "O": 14.4}}, "ground_state": {"method": "r²SCAN", "program": "our DFT code", "energy_above_hull_meV_per_atom": 64, "magnetic_order": "none"}, "run_times": {"this_property": ["Our DFT code, r²SCAN single point with Bader charges (12 atoms, 240 k-points): 13 s on 4 vCPUs (AMD EPYC)."]}}